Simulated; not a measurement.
{"what": "The least recoil energy that knocks WO off a surface, as in sputtering and in the ion step of plasma atomic layer etching", "surface": "W(110), with half a layer of O in threefold hollows (2×1)", "kick": "It's given to the group WO, led by its W, with ligands that it shared with its neighbours, along the outward normal. All its atoms get the same velocity, whereas a real collision usually hits one. Of a recoil of the W alone, only 92% would be the motion of the group as a whole, so its threshold could be quite different.", "series": "Other records change the material, its ending, the modifier, its coverage, the kicked atoms or the angle.", "method": "Born–Oppenheimer molecular dynamics in plane-wave PAW DFT, with r²SCAN in VASP, a cutoff of 400 eV and no dipole correction. It has a shifted 2×2 mesh, Gaussian smearing of 0.2 eV, whose free energy it follows, and the PAW files O and W.", "search": "The kicked atoms are given one common velocity, and the rest start still, at 0 K. Velocity Verlet moves them on VASP's forces, with no thermostat and a time step that keeps each move under about 0.1 Å. As bonds stretch, the electrons are solved again from spin-polarised starts, and a lower state is taken. A trial near the threshold then goes back to about where that state became the lower. The energy that it still gains is added to the outward motion of the kicked atoms and their ligands. A trial ends once the leading atom has turned back, or has come clear, with whatever it carries, by 2.5 Å more than the covalent radii's sum and at least 4 Å, or by 0.8 Å less once it's over the whole slab and pulled by under 0.2 eV/Å. One that does neither in 1.6 ps or 700 steps, or that nears the slab's next image, counts as not leaving. One that is clear counts as leaving if it has energy to spare. That is its kinetic energy along the normal, less the binding that remains and the numerical drift of the total energy, of which a hot molecule, or one with atoms that weren't kicked, is charged only its rise's share. The binding comes from the slab and the fragment calculated apart, each neutral and as it stands. Kicks are tried until one that takes it off and one that doesn't lie within 6%. That assumes that a stronger kick never does less, which can fail where the atom runs into others or can take them with it. Where that seemed likely, a weaker kick was tried too.", "limits": "This is one site and one direction, and counts only the first flight. What leaves is taken to be neutral, and the electrons stay in their lowest state that was found. Their total spin is free to change, which a real flight may be too quick for, and would then cost more. There are no vibrations, which would spread the threshold, and no spin–orbit coupling, which would lower it for a heavy open-shell atom. It isn't the ion energy at which sputtering begins, since an ion passes on only part of its energy, and that has to be turned outwards.", "check_against_measurements": "Three thresholds in r²SCAN were checked against electron-beam damage. A threshold's largest part is the energy to free an atom, which was checked by 24 elements' cohesive energies, without zero-point or spin–orbit terms. In r²SCAN those are a mean of 0.36 eV (6%) off, and the differences between elements 0.51 eV (25%), of which 94% have the right sign. The three thresholds meet the marks that were set beforehand, but those differences miss theirs, of 20%, so a comparison between elemental solids is rough. W's own cohesive energy is 8.06 eV, 9.4% under the measured one (Kittel, 2005). Its bonds to other elements weren't checked.", "slab": "W₆₄O₈, over 113 Å². The slab was cut from the bulk crystal, with 4 atomic layers. The lowest 2 are held at the bulk's places. Its lattice is r²SCAN+rVV10's, from our DFT code. Its free atoms were relaxed in r²SCAN in VASP, to a largest force of 0.02 eV/Å.", "threshold_in_r²SCAN": {"eV": 10.5, "between_eV": [10.18, 10.74], "found": "as the middle of those two kicks, to within 2.7%", "the_W_leaves_just_above_it_as": "W"}, "the_kicked_atoms": {"about": "In r²SCAN, before the kick. Bonds are judged by distance, up to 1.25 times the covalent radii's sum, but none is counted between a compound's cations, and only one for an H on a non-metal. Bader's charges scatter by about 0.1 e between like atoms.", "kicked_mass_Da": 199.8, "depth_of_the_W_under_the_highest_atom_Å": 1.2, "bonds_to_the_rest_Å": {"W–W": [2.61, 2.67, 2.71, 2.74, 2.74, 2.87, 3.05, 3.15, 3.19, 3.19], "O–W": [2.05, 2.06]}, "bonds_within_the_group_Å": {"W–O": [2.05]}, "Bader_charges_e": {"the_kicked_W": 0.35, "the_whole_group": -0.69, "mean_of_the_atoms_that_hold_it": {"W": 0.32}}}, "frozen_removal_energy": {"about": "The energy to take the kicked atoms far away with every atom frozen, theirs and the slab's, as single points on the r²SCAN structure. The slab and the free atoms are each neutral, and each the lowest that a few starting spins led to. The other methods start from r²SCAN's electronic states, and only rVV10 has long-range dispersion. Nothing relaxes, so it's more than a desorption energy.", "eV": {"r²SCAN": 12.01, "r²SCAN+rVV10": 12.51, "PBEsol": 13.02, "RPBE": 10.49}, "the_methods": "agree that it costs energy", "spread_eV": 2.53, "spread_%_of_r²SCAN's": 21.1, "moments_in_r²SCAN_μB": {"free WO": 4, "the slab that is left": 0.0}}, "trials_in_r²SCAN": [{"kick_eV": 10.18, "outcome": "the W turned back", "after_fs": 455, "steps_calculated": 155, "highest_rise_of_the_group's_centre_Å": 3.77, "gained_by_changes_of_spin_state_eV": 0.02, "drift_of_the_total_energy_%_of_the_kick": -0.1}, {"kick_eV": 10.74, "outcome": "W leaves", "kicked_atoms_that_the_W_left_behind": ["O"], "after_fs": 358, "steps_calculated": 123, "highest_rise_of_the_group's_centre_Å": 4.55, "kinetic_energy_along_the_normal_eV": 0.39, "binding_that_remains_eV": 0.17, "spare_eV": 0.23, "gained_by_changes_of_spin_state_eV": 0.02, "drift_of_the_total_energy_%_of_the_kick": -0.1}, {"kick_eV": 11.81, "outcome": "W leaves", "kicked_atoms_that_the_W_left_behind": ["O"], "after_fs": 261, "steps_calculated": 91, "highest_rise_of_the_group's_centre_Å": 4.53, "kinetic_energy_along_the_normal_eV": 1.29, "binding_that_remains_eV": 0.19, "spare_eV": 1.12, "gained_by_changes_of_spin_state_eV": 0.02, "drift_of_the_total_energy_%_of_the_kick": -0.1}, {"kick_eV": 17.12, "outcome": "W leaves", "kicked_atoms_that_the_W_left_behind": ["O"], "after_fs": 158, "steps_calculated": 60, "highest_rise_of_the_group's_centre_Å": 4.82, "kinetic_energy_along_the_normal_eV": 5.78, "binding_that_remains_eV": 0.19, "spare_eV": 5.6, "gained_by_changes_of_spin_state_eV": 0.01, "drift_of_the_total_energy_%_of_the_kick": -0.1}], "the_slowest_flight_that_left": {"about": "In r²SCAN, after the kick of 10.74 eV. The rise, the kinetic energy and the pull are along the normal, for the centre of mass of the kicked atoms with any ligands that hung on them, less any that have broken away. Their moment is that within the PAW spheres, which hold only part of it.", "columns": ["fs", "rise_Å", "kinetic_energy_eV", "the_cell's_potential_energy_eV", "pull_back_eV_per_Å", "moment_μB"], "rows": [[16.56, 0.52, 9.03, 1.47, 4.87, 0.0], [34.41, 1.01, 6.76, 3.35, 4.28, 0.0], [58.41, 1.56, 4.31, 5.06, 4.57, 2.3], [82.41, 2.01, 3.46, 6.56, 0.22, 3.38], [112.41, 2.52, 2.28, 7.76, 3.08, 3.24], [151.41, 3.01, 1.43, 8.85, 0.27, 4.22], [202.41, 3.51, 0.72, 9.42, -1.2, 4.44], [268.41, 4.0, 0.54, 9.35, 0.42, 4.49], [349.4, 4.5, 0.33, 9.72, -0.95, 4.52]], "hardest_pull_eV_per_Å": 4.87, "at_a_rise_of_Å": 0.52, "as_W_comes_clear": {"angle_from_the_normal_deg": 28, "kinetic_energy_of_its_sideways_motion_eV": 0.11, "kinetic_energy_of_the_slab_eV": 0.47, "largest_move_of_an_atom_of_the_slab_Å": 0.39}}, "tests_of_the_method": {"The frozen removal energy in r²SCAN on a Γ-centred 3×3 mesh": {"eV": 12.19, "difference_eV": 0.18, "difference_%": 1.5}}, "structure": {"about": "In Å, with atoms counted from 0.", "cell": [[10.951, 0.0, 0.0], [-3.65, 10.325, 0.0], [0.0, 0.0, 21.9]], "symbols": ["W", "W", "W", "W", "W", "W", "W", "W", "W", "W", "W", "W", "W", "W", "W", "W", "W", "W", "W", "W", "W", "W", "W", "W", "W", "W", "W", "W", "W", "W", "W", "W", "W", "W", "W", "W", "W", "W", "W", "W", "W", "W", "W", "W", "W", "W", "W", "W", "W", "W", "W", "W", "W", "W", "W", "W", "W", "W", "W", "W", "W", "W", "W", "W", "O", "O", "O", "O", "O", "O", "O", "O"], "positions": [[0.913, 1.291, 2.0], [0.0, 3.872, 2.0], [-0.913, 6.453, 2.0], [-1.825, 9.034, 2.0], [3.65, 1.291, 2.0], [2.738, 3.872, 2.0], [1.825, 6.453, 2.0], [0.913, 9.034, 2.0], [6.388, 1.291, 2.0], [5.476, 3.872, 2.0], [4.563, 6.453, 2.0], [3.65, 9.034, 2.0], [9.126, 1.291, 2.0], [8.213, 3.872, 2.0], [7.301, 6.453, 2.0], [6.388, 9.034, 2.0], [1.825, 2.581, 4.235], [0.913, 5.162, 4.235], [0.0, 7.744, 4.235], [2.738, 0.0, 4.235], [4.563, 2.581, 4.235], [3.65, 5.162, 4.235], [2.738, 7.744, 4.235], [5.476, 0.0, 4.235], [7.301, 2.581, 4.235], [6.388, 5.162, 4.235], [5.476, 7.744, 4.235], [8.213, 0.0, 4.235], [-0.913, 2.581, 4.235], [-1.825, 5.162, 4.235], [-2.738, 7.744, 4.235], [0.0, 0.0, 4.235], [2.718, 3.888, 6.457], [1.805, 6.469, 6.458], [0.893, 9.051, 6.457], [3.63, 1.307, 6.458], [5.466, 3.883, 6.503], [4.553, 6.464, 6.504], [3.641, 9.045, 6.503], [6.379, 1.302, 6.504], [8.194, 3.888, 6.457], [7.281, 6.469, 6.458], [6.368, 9.051, 6.457], [9.106, 1.307, 6.458], [-0.009, 3.883, 6.503], [-0.922, 6.464, 6.504], [-1.834, 9.045, 6.503], [0.903, 1.302, 6.504], [3.543, 5.25, 8.65], [2.631, 7.832, 8.649], [5.369, 0.087, 8.65], [4.456, 2.669, 8.649], [6.414, 5.128, 8.712], [5.502, 7.71, 8.712], [4.589, 10.291, 8.712], [7.327, 2.548, 8.712], [9.019, 5.25, 8.65], [8.107, 7.832, 8.649], [10.844, 0.087, 8.65], [9.932, 2.669, 8.649], [0.938, 5.128, 8.712], [0.026, 7.71, 8.712], [-0.887, 10.291, 8.712], [1.852, 2.548, 8.712], [4.99, 6.066, 9.851], [4.078, 8.647, 9.851], [6.815, 0.904, 9.851], [5.903, 3.485, 9.851], [-0.486, 6.066, 9.851], [-1.398, 8.647, 9.85], [1.34, 0.904, 9.851], [0.428, 3.485, 9.851]], "held_atoms": [0, 1, 2, 3, 4, 5, 6, 7, 8, 9, 10, 11, 12, 13, 14, 15, 16, 17, 18, 19, 20, 21, 22, 23, 24, 25, 26, 27, 28, 29, 30, 31], "kicked_atoms": [48, 64], "direction_of_the_kick": [0, 0, 1], "moves_of_over_0.2_Å_by_the_end_of_the_trial_at_10.74_eV": {"W 48": [0.47, 0.52, 4.95], "W 49": [0.11, 0.11, -0.13], "W 60": [-0.19, -0.19, -0.19], "O 64": [0.35, 0.19, 0.02]}}, "run_times": ["r²SCAN relaxation in VASP (72 atoms): 1,340 s on 32 vCPUs (AMD EPYC).", "single point in VASP (r²SCAN), 7 runs (70 to 72 atoms): 288 to 868 s each on 32 vCPUs (AMD EPYC, Intel Xeon).", "single points of a free atom or molecule in VASP, in several spin states (r²SCAN), 2 runs (1 to 2 atoms): 327 to 588 s each on 16 vCPUs (AMD EPYC).", "a leg of a r²SCAN trajectory in VASP, 17 runs (72 atoms): 3,252 to 9,171 s each on 32 vCPUs (AMD EPYC, Intel Xeon).", "single points in VASP (r²SCAN, r²SCAN+rVV10, PBEsol, RPBE), 2 runs (70 to 72 atoms): 342 to 963 s each on 32 vCPUs (AMD EPYC).", "single points of a free atom or molecule in VASP, in several spin states (r²SCAN, r²SCAN+rVV10, PBEsol, RPBE) (2 atoms): 454 s on 16 vCPUs (AMD EPYC).", "r²SCAN single point in VASP, with Bader's charges by critic2 (72 atoms): 254 s on 32 vCPUs (AMD EPYC)."]}